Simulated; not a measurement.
{"formula": "La2Pt3Ge", "space_group": "Pmm2", "property": "surface energy and work function", "of": {"face": "(1 1 1)", "terminations": ["PtGe, with 2 La at 0.46 Å beneath it as cut", "Pt, with Pt at 0.12 Å and 2 La at 0.50 Å beneath it as cut"]}, "method": {"name": "r²SCAN on a slab", "program": "dft", "known_error": "In our r²SCAN tests, work functions were 0.2 eV too low on average and up to 0.7 (37 faces of 16 crystals), and five elements' mean surface energies within 21% of measurement; compounds' are untested."}, "notes": ["The surface stress is rough: in our test on one face of a metal, it went from 0.8 to 1.9 N/m with the mesh and the thickness.", "The cut breaks 18.2 La–Pt (3.11 to 3.40 Å), 6.1 La–Ge (3.28 to 3.30 Å), 4.0 La–La (3.96 Å), 2.0 Pt–Ge (2.45 Å) and 2.0 Pt–Pt (2.71 Å) bonds per nm², for the two new faces together.", "The slab's two sides differ, so its energy and stress are their means, and any pair of numbers is in the order of the terminations.", "The slab is bare and stoichiometric. A learned potential (PET-OMat) chose its cut and starting positions, from which r²SCAN relaxed it, with its middle held. A reconstruction may have been missed, and no other thickness was tried.", "The values leave out spin–orbit coupling."], "structure": {"cell": {"a": 3.957, "b": 4.375, "c": 7.856}, "sites": [["La", "1a", 0, 0, 0], ["La", "1b", 0, 0.5, 0.477], ["Pt", "1c", 0.5, 0, 0.3286], ["Pt", "1c", 0.5, 0, 0.6704], ["Pt", "1d", 0.5, 0.5, 0.1248], ["Ge", "1d", 0.5, 0.5, 0.8103]], "relaxed_in": "r²SCAN", "starting_structure": "a calculated one from the Alexandria database", "slab": {"atoms": 30, "thickness_A": 13.7, "surface_cell": {"a": 5.9, "b": 8.8, "gamma": 72.4}}}, "values": {"mean_surface_energy_J_per_m2": 0.95, "work_function_eV": [3.44, 3.53], "mean_tensile_surface_stress_averaged_over_directions_N_per_m": 0.9, "outer_atoms_move_out_from_slab_middle_A": [{"Ge": -0.07, "Pt": -0.36}, {"Pt": -0.53}]}, "ground_state": {"method": "r²SCAN", "program": "dft", "energy_above_hull_meV_per_atom": 29, "magnetic_order": "none"}, "notes_on_the_results": {"notes": ["Another cut of this face gives 1.02 J/m², as the mean of its two sides."]}, "run_times": {"this_property": ["The learned potential PET-OMat, first guess at the structure, which DFT may not use (6 atoms): 9 s on 4 vCPUs (AMD EPYC).", "The learned potential PET-OMat, screening and relaxations of candidate slabs, 3 runs (at most 112 atoms): from 55 s (1 face) to 2.7 min (12 faces) on 16 vCPUs (Intel Xeon), summing to 5.0 min.", "r²SCAN relaxation in a fixed cell, 2 runs (cell with vacuum): 8 s (30 atoms, 35 k-points, 8 steps) and 13 s (60 atoms, 20 k-points, 7 steps) on one H100 GPU.", "r²SCAN single point, 2 runs (cell with vacuum): 91 s (30 atoms, 70 k-points) and 4.0 min (60 atoms, 35 k-points) on 16 vCPUs (AMD EPYC).", "r²SCAN single point (6 atoms, 1,680 k-points): 2.0 min on 4 vCPUs (Intel Xeon 6975P-C).", "r²SCAN single point (12 atoms, 840 k-points): 6 s on one H100 GPU.", "r²SCAN relaxation in a fixed cell, 3 runs (cell with vacuum): from 22 s (12 atoms, 90 k-points, 4 steps) to 2.9 min (48 atoms, 25 k-points, 8 steps) on 16 vCPUs (AMD EPYC), summing to 3.9 min.", "r²SCAN single point, 5 runs: from 21 s (12 atoms, 735 k-points) to 3.5 min (48 atoms, 49 k-points, cell with vacuum) on 16 vCPUs, summing to 5.6 min.", "Together these used 5.5 vCPU-hours and 27 s of an H100.", "These runs were for 5 cuts of its faces together."]}}